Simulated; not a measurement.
{"formula": "TlCaGeBr5", "space_group": "C2/c", "property": "orbital make-up of the electronic states", "method": {"name": "r²SCAN+rVV10, with Löwdin's projections of the states", "program": "our DFT code", "known_error": "In our tests on 61 crystals, our DFT code and VASP agreed within 0.05 eV on a centre and 1 point on a share nine times in ten, but another choice of orbitals often changes a share by 10 to 60% of itself, and typically moves a centre by 0.1 eV, or by 0.3 for an early metal's d and 0.7 for a metal's p."}, "notes": ["Our DFT code projects the states on free atoms' orbitals, made orthogonal by Löwdin's method, and our own script averages over energy, so counts and shares are approximate.", "A shell's centre is the mean energy of the middle 80% of its filled states, over all its element's atoms, and its marks are the means around their 10% and 90% points. Its count includes its share of the bonds, so a formally empty shell has one too.", "Energies are from the valence-band top, and states are counted down to −17 eV. A shell may have gaps between its marks, so its centre is a mean and needn't be a level. Weight in a distant band can pull a mark far out, and the centre too.", "The shares of the highest filled and the lowest empty state are means over any states that are degenerate with them. Those within 0.3 eV can differ, since a flatter band nearby can outweigh that state.", "The rest of the states lies in shells that aren't named, such as most elements' outer s, or in no orbital, as between the atoms. Most metals' empty p shells aren't projected on, so their neighbours' counts and shares take in part of that weight.", "The empty d shell of Ca is projected on for the shares, and not for the counts.", "The d shell of Ca is wide enough to take in part of the neighbours' states, so its weight in the filled states can be too high.", "These states are calculated without spin–orbit coupling, which would split Br 4p and Tl 6p.", "The remaining notes are on the crystal's structure and ground state.", "Without spin–orbit coupling, the gap in r²SCAN+rVV10 of a halide of Tl or Pb is typically about 10% too narrow.", "With spin–orbit coupling a gap in r²SCAN+rVV10 is usually too narrow, so it needn't be nearer the real one than the gap without."], "values": {"filled_shells": {"Tl 6s": {"electrons_per_atom": 2.0, "centre_eV": -3.59, "lower_mark_eV": -4.6, "upper_mark_eV": -0.6}, "Tl 6p": {"electrons_per_atom": 0.8, "centre_eV": null, "lower_mark_eV": null, "upper_mark_eV": -1.3}, "Ge 4s": {"electrons_per_atom": 1.9, "centre_eV": -6.0, "lower_mark_eV": -9.3, "upper_mark_eV": -0.2}, "Ge 4p": {"electrons_per_atom": 1.7, "centre_eV": null, "lower_mark_eV": null, "upper_mark_eV": -1.4}, "Br 4p": {"electrons_per_atom": 5.5, "centre_eV": -2.0, "lower_mark_eV": -3.6, "upper_mark_eV": -0.8}}, "shares_within_0.3_eV_of_the_valence_band_top_percent": {"Br 4p": 69, "Ge 4s": 19, "Ge 4p": 5, "Tl 6s": 4, "Ca 3d": 1, "Tl 6p": 1, "the rest": 1}, "shares_within_0.3_eV_of_the_conduction_band_bottom_percent": {"Ge 4p": 51, "Tl 6p": 16, "Br 4p": 13, "Ca 3d": 8, "Ge 4s": 1, "the rest": 11}, "shares_of_the_highest_filled_state_percent": {"Br 4p": 68, "Ge 4s": 20, "Tl 6s": 5, "Ge 4p": 4, "Ca 3d": 1, "the rest": 1}, "shares_of_the_lowest_empty_state_percent": {"Ge 4p": 47, "Tl 6p": 25, "Br 4p": 6, "Ca 3d": 5, "the rest": 16}}, "structure": {"cell": {"a": 10.219, "b": 11.342, "c": 10.321, "beta": 113.86}, "sites": [["Tl", "4e", 0, 0.0797, 0.25], ["Ca", "4c", 0.25, 0.25, 0], ["Ge", "4e", 0, 0.4914, 0.25], ["Br", "4e", 0, 0.7959, 0.25], ["Br", "8f", 0.021, 0.338, 0.0793], ["Br", "8f", 0.2079, 0.0149, 0.083]], "relaxed_in": "r²SCAN+rVV10", "starting_structure": "a calculated one from the Alexandria database"}, "ground_state": {"method": "r²SCAN+rVV10", "program": "our DFT code", "energy_above_hull_meV_per_atom": 66, "magnetic_order": "none"}, "notes_on_the_results": {"notes": ["Part of Tl 6p lies far down, among the s bands, which pull its lower mark down to −14.3 eV, and can pull its centre too, which comes out at −4.26 eV, so neither is given as a value.", "Part of Ge 4p lies far down, among the s bands, which pull its lower mark down to −13.3 eV, and can pull its centre too, which comes out at −3.97 eV, so neither is given as a value."]}, "run_times": {"this_property": ["Our DFT code, r²SCAN+rVV10 single point with density of states, 2 runs (16 atoms, 48 k-points, 384-point k-mesh for the density of states): 69 s to 2.1 min each on 16 vCPUs (Intel Xeon).", "Of these, the runs added for the analysis of the shells (methods run: r²SCAN+rVV10) used 34 vCPU-minutes.", "Of these, the runs added for the analysis of the band edges (methods run: r²SCAN+rVV10) used 18 vCPU-minutes.", "A calculation may also rest on runs that weren't added for it."]}}